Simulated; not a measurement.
{"material": "amorphous Zr₇₇Al₂₃ oxynitride with 28% N", "nominal_atomic_percent": {"Al": 8.67, "N": 17.45, "O": 44.87, "Zr": 29.02}, "how_its_cells_were_made": "The learned potential PET-MAD-S 1.6 cooled 6 melts of about 100 atoms (starting temperature 3700 to 4000 K) at 83 to 250 K/ps, with its pressure corrected to DFT's, to 45% of their starting temperature, and then to 300 K in a few ps. VASP, in r²SCAN+rVV10 without spin, then relaxed each glass's atoms and volume at 0 K. Springs kept the hot anions from pairing. So fast a quench leaves more disorder than a real glass has, and the composition may really crystallise or unmix.", "cell": "Number 5 of 6. One cell's values scatter about the glass's.", "atoms_in_the_cell": {"Al": 8, "N": 18, "O": 45, "Zr": 30}, "structure": {"method": "A learned potential's quench, last relaxed in r²SCAN+rVV10 by our DFT code.", "cubic_cell_side_angstrom": 10.875, "positions_angstrom": {"Al": [[2.54, 1.7, 5.39], [2.76, 9.82, 7.56], [2.54, 4.58, 9.58], [4.93, 2.79, 0.31], [0.54, 0.76, 1.76], [8.17, 8.07, 4.96], [9.31, 5.06, 8.23], [7.26, 8.23, 2.02]], "N": [[10.64, 10.66, 3.13], [8.7, 7.64, 3.22], [8.35, 9.92, 1.67], [1.51, 2.89, 8.8], [7.23, 4.43, 2.47], [9.49, 4.08, 0.85], [6.52, 3.51, 10.65], [10.57, 8.87, 10.76], [1.83, 10.31, 1.51], [1.49, 4.67, 0.25], [9.52, 7.36, 5.98], [4.26, 3.28, 1.95], [1.85, 0.07, 8.88], [3.77, 1.99, 6.87], [0.83, 2.36, 5.87], [6.55, 1.24, 2.39], [3.12, 4.74, 6.7], [5.11, 6.09, 0.61]], "O": [[5.08, 10.24, 4.93], [1.61, 8.41, 7.98], [9.23, 2.25, 3.09], [5.01, 5.08, 4.63], [3.78, 5.86, 9.04], [7.07, 1.39, 7.55], [3.96, 9.12, 10.37], [5.77, 9.09, 1.37], [9.61, 0.77, 8.5], [4.04, 8.48, 7.5], [4.3, 10.79, 8.13], [8.97, 1.46, 5.59], [8.16, 9.89, 5.0], [1.17, 4.75, 3.79], [1.13, 2.41, 1.7], [0.72, 8.17, 3.69], [3.28, 5.86, 2.65], [3.43, 7.26, 5.43], [1.34, 5.65, 8.66], [5.84, 7.29, 2.93], [6.14, 7.31, 9.04], [7.93, 7.11, 0.7], [7.83, 1.25, 10.58], [6.0, 3.85, 7.93], [9.97, 4.44, 6.68], [10.68, 6.64, 1.66], [3.29, 3.17, 4.47], [7.2, 9.56, 10.04], [6.59, 9.86, 7.3], [7.75, 5.49, 8.92], [2.13, 10.73, 6.12], [10.49, 1.01, 0.25], [2.18, 7.55, 0.23], [3.89, 3.46, 9.92], [6.61, 7.63, 5.53], [1.18, 6.25, 6.04], [9.47, 3.49, 9.07], [5.77, 2.15, 5.11], [9.49, 4.94, 3.99], [2.99, 0.79, 3.85], [4.83, 1.09, 10.62], [9.95, 6.62, 8.98], [3.52, 8.69, 3.06], [8.95, 9.06, 8.44], [10.48, 10.07, 6.67]], "Zr": [[2.87, 6.78, 7.46], [2.89, 5.43, 4.7], [5.37, 5.2, 2.51], [10.69, 6.52, 4.52], [6.4, 0.02, 0.77], [3.35, 1.67, 8.88], [10.19, 8.78, 2.07], [1.83, 9.57, 10.55], [1.18, 4.08, 7.12], [9.92, 3.06, 4.89], [8.65, 0.32, 3.46], [4.73, 1.82, 3.39], [4.9, 3.73, 6.23], [5.66, 5.31, 9.66], [5.42, 9.17, 8.89], [4.13, 7.77, 1.23], [7.53, 2.73, 9.02], [5.01, 8.23, 4.65], [8.07, 7.49, 9.63], [1.98, 9.84, 3.56], [0.54, 6.56, 10.69], [9.21, 10.46, 10.22], [7.87, 2.87, 1.45], [2.23, 4.07, 2.1], [0.04, 3.07, 10.7], [8.83, 5.64, 2.14], [8.43, 10.72, 6.93], [0.53, 0.85, 7.44], [10.51, 8.18, 7.45], [5.42, 0.56, 6.47]]}}, "density": {"method": "The volume that VASP's r²SCAN+rVV10 gave after the learned potential's quench.", "known_error": "It was 4% from the measured density (root mean square) in 45 oxide glasses and dense films.", "g_per_cm3": 5.07}, "thermal_conductivity": {"method": "Calculated by the harmonic theory of Allen and Feldman, in r²SCAN+rVV10 without spin, by our plane-wave PAW DFT code. That relaxed the cell's atoms again at its volume, to 0.003 eV/Å, and found its force constants by perturbation theory, at 500 eV and Γ. They were interpolated to 4×4×4 wavevectors, with the long-ranged forces of the Born charges. A mode's diffusivity sums its couplings to the others by the heat flux, and we gave that sum's delta function a Gaussian's standard deviation of 1.2 meV, which is four spacings of the lower half of the modes. The modes have Bose–Einstein statistics, and the structure is frozen at every temperature. Anharmonicity, the long free paths of sound waves, any electrons' heat and a film's interfaces are left out.", "known_error": "It usually reads low, and it failed its check on films. For about 55 bulk oxide glasses at room temperature, it gave a median 0.8 of the measured value, and 0.65 to 1.1 for eight in ten. About a quarter of those were measured as diffusivities, which we multiplied by our own heat capacities. For 19 oxide and nitride films the median was 0.8 too, but that range was 0.5 to 1.6, and it predicted the changes between one laboratory's films no better than assuming none. In–Zn and In–Ga–Zn oxides read 0.45 to 0.75, and no oxide of Hf or Zr could be checked. Other temperatures are nearly unchecked, and the cold values can be much lower still, as Si₃N₄'s was at 100 K.", "at_300_k_w_per_m_k": 0.955, "along_x_y_and_z_at_300_k_w_per_m_k": [0.989, 1.02, 0.856], "by_temperature_w_per_m_k": {"100 K": 0.452, "150 K": 0.644, "200 K": 0.784, "250 K": 0.884, "300 K": 0.955, "400 K": 1.04, "500 K": 1.09, "600 K": 1.12}}, "dielectric_response": {"method": "Perturbation theory in r²SCAN+rVV10 by our DFT code, on a shifted 2×2×2 mesh, with the ions' part from the harmonic modes at Γ. One soft mode can dominate that part in a cell.", "known_error": "These weren't themselves checked against measurements. In 356 oxide cells both constants were a median 2% above those of a method in VASP, whose static constant erred by about 25% against measured oxides. That one was 1.6 to 1.8 times too high for five of nine films with much La or Zr, and only 0.4 to 0.6 of the four highest measured constants, those of Nb₂O₅, SrTa₂O₆, LaLuO₃ and a bismuth borate.", "electronic_dielectric_constant": 5.25, "static_dielectric_constant": 22.9, "mean_born_charges_e": {"Al": 2.82, "N": -3.17, "O": -2.59, "Zr": 5.03}}, "notes_on_the_results": {"remarks": ["1 of the 6 melts showed Bragg peaks at first, and ended amorphous only when cooled again, faster."]}, "run_times": ["r²SCAN+rVV10 relaxation, perturbation theory with a field and Allen–Feldman sums in our DFT code (101 atoms): 662 s on 16 vCPUs (AMD EPYC)."]}